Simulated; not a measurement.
{"formula": "Zn2SnGeN4", "space_group": "I-4", "property": "vacancy", "of": {"defect": "Sn vacancy", "charge": 0}, "method": {"name": "r²SCAN supercell, relaxed in a fixed cell", "program": "dft", "known_error": "In 25 pure metals the vacancy's energy was 0.3 eV from the measured one on average and up to 1.1 eV off, and five vacancies other than O's in compounds with a gap were 0.2 to 1.1 eV too low; no alloy or metallic compound was checked, and of magnetic compounds only two oxides, whose O vacancies were 0.3 and 0.9 eV too high."}, "notes": ["It is in a supercell of 80 atoms that repeats every 10.3 Å.", "In the compound the chemical potential of Sn is at most its element's, and wherever it is lower, the vacancy costs less by as much.", "Only the neutral defect was calculated, though in a crystal with a gap a charged one may cost less.", "The values leave out spin–orbit coupling.", "The remaining notes are on the crystal's structure and ground state.", "The gap in r²SCAN is typically 20 to 30% too narrow, by our tests."], "caution": "Some of these results are doubtful; see the notes after them.", "values": {"formation_energy_with_its_atom_put_in_its_element_eV": 6.7, "element_as": "grey Sn (space group Fd-3m)", "change_of_net_moment_muB": 0.0}, "structure": {"cell": {"a": 4.647, "c": 9.166}, "sites": [["Zn", "2a", 0, 0, 0], ["Zn", "2c", 0, 0.5, 0.25], ["Sn", "2b", 0, 0, 0.5], ["Ge", "2d", 0, 0.5, 0.75], ["N", "8g", 0.2306, 0.2647, 0.8673]], "relaxed_in": "r²SCAN", "starting_structure": "a calculated one from the Open Quantum Materials Database"}, "ground_state": {"method": "r²SCAN", "program": "dft", "energy_above_hull_meV_per_atom": 15, "magnetic_order": "none"}, "notes_on_the_results": {"notes": ["With no atom moved, it would take 9.17 eV in a run without spin, and perhaps far less with spin.", "Relaxing moves the nearest atoms: 4 N by up to 1.47 Å inwards. That counts only the distance from the site, and the whole move is up to 2.26 Å. The distances that shorten by 0.4 Å or more, to under 3.6 Å, are 1 N–N from 3.38 to 1.17 Å, 2 N–Zn from 3.80 to 3.01 Å, 1 N–N from 3.38 to 2.25 Å, 1 Ge–N from 5.05 to 3.03 Å, 1 Ge–N from 3.92 to 3.17 Å, 2 N–Zn from 5.11 to 3.32 Å and 5 more, which may include new bonds.", "The crystal's gap in r²SCAN is 1.16 eV, and the vacancy leaves 4.0 electrons in it, about 0.5 eV above the valence band. Further filled levels lie up to about 0.2 eV above the valence band.", "A learned potential (PET-OMat) gave DFT its first guess. It also pushed the atoms around this vacancy to look for other minima, and the lowest that it reached in that way led DFT to the form that counts. Such a search can miss a still lower one. Five further starting structures for DFT had a new bond or two between the vacancy's anions, or one anion moved into the empty site. Those gave no clearly lower form. Also relaxed: the same site from the undistorted crystal, 0.08 eV higher (its largest move is N's 0.21 Å); the same site from a starting structure with an anion in the empty site, 0.29 eV higher (its largest move is N's 2.28 Å, its shortest new contact is N–N at 1.49 Å and its highest filled level lies about 0.8 eV above the valence band); the same site from a starting structure with bonded anions, 0.67 eV higher (its largest move is N's 1.13 Å, its shortest new contact is N–N at 1.22 Å and its highest filled level lies about 1.1 eV above the valence band); the same site from a starting structure with bonded anions, 1.11 eV higher; the same site from a starting structure with bonded anions, 2.28 eV higher; the same site from a starting structure with bonded anions, 3.06 eV higher."]}, "run_times": {"this_property": ["The learned potential PET-OMat, relaxations of a supercell with a vacancy (79 atoms, 1 defect position): 54 s on 16 vCPUs (AMD EPYC).", "r²SCAN relaxation in a fixed cell, 11 runs (8 k-points): from 56 s (79 atoms, spin-polarised, 3 steps) to 1.8 min (79 atoms, spin-polarised, 2 steps) on 16 vCPUs (Intel Xeon), summing to 14 min.", "r²SCAN single point, 17 runs (79 atoms): from 42 s (8 k-points) to 3.3 min (3×3×3 k-mesh, spin-polarised) on 16 vCPUs (Intel Xeon), summing to 22 min.", "r²SCAN single point, 2 runs (8 atoms): 12 s (80 k-points) and 28 s (270 k-points) on 4 vCPUs (Intel Xeon).", "Together these used 9.8 vCPU-hours.", "Its runs, timed or not, include those on the perfect crystal, but not any shared ones behind its element's energy."]}}